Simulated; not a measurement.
{"formula": "Ra2N2H", "space_group": "C2/c", "property": "band gap", "method": {"name": "HSE06, without phonons or spin–orbit coupling", "program": "dft", "known_error": "In our tests HSE06 left no gap in two magnets that are measured to have one of about 1 eV or more."}, "notes": ["The calculation keeps the crystal's symmetry, so it could miss a gap that needs orbitals or charges to order, or atoms to pair.", "The remaining notes are on the crystal's structure and ground state.", "Nearly all the compounds of Ra from which the hull is built are copies of like elements' compounds, so a missing competing phase is likelier than usual."], "caution": "The crystal's structure or ground state is in some doubt; see the notes after the results.", "structure": {"cell": {"a": 14.537, "b": 4.385, "c": 7.29, "beta": 102.81}, "sites": [["Ra", "8f", 0.1318, 0.2015, 0.1414], ["N", "8f", 0.2242, 0.3567, 0.5228], ["H", "4e", 0, 0.7155, 0.25]], "relaxed_in": "r²SCAN", "starting_structure": "a guess, made by putting other elements into another crystal's structure, with its cell estimated from like compounds, by learned potentials and a fit to DFT's volumes"}, "values": {"band_gap_eV": 0.0}, "ground_state": {"method": "r²SCAN", "program": "dft", "energy_above_hull_meV_per_atom": 45, "band_gap_eV": 0.0, "band_gap_with_spin_orbit_eV": 0.0, "magnetic_order": "ferromagnetic", "kind_of_order_is_decided_in_this_method": false}, "notes_on_the_results": {"notes": ["Neither spin has a gap at the Fermi level in HSE06.", "The remaining notes are on the crystal's structure and ground state.", "The magnetic order is undecided, since a rougher run with opposed spins, which are slight within the atomic spheres, ended near or below parallel spins and wasn't followed up. DFT often gives a metal weak moments that the real one lacks, so this one's may not be real."]}, "run_times": {"this_property": ["HSE06 single point with band energies (10 atoms, 72 k-points, bands at 11 k-points, spin-polarised): 68 s on 32 vCPUs (Intel Xeon)."]}}